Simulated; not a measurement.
{"formula": "CuAlBr4", "space_group": "P-42c", "property": "second-order optical susceptibility", "method": {"name": "r²SCAN perturbation theory to third order, for the electrons at low frequency with the ions held, on the structure from r²SCAN+rVV10", "program": "The DFT code for the response for the crystal's structure, with our own scripts for the figures over directions", "known_error": "In our tests on 17 crystals with gaps over 1.5 eV in r²SCAN, a main entry was typically 15% from the one measured with infrared light and at worst 3 times it, in NaNO₂, and small entries were far rougher."}, "notes": ["The response has local fields but no excitons, and keeps r²SCAN's own gap, which is about 2.8 eV on its k-mesh, though a mesh can miss the band edges.", "d is half of χ⁽²⁾, in Voigt's notation with x, y and z along a, b and c. Symmetry, and Kleinman's at low frequency, gives the entries that aren't listed, and all change sign in the inverted crystal.", "A powder's d is Kurtz and Perry's root mean square over orientations, which ignores phase matching. The largest d is a size, without its sign.", "Miller's ratio is the powder's d over the cube of the mean linear susceptibility.", "Copper's filled 3d levels lie too high in r²SCAN, which often makes the gap far too narrow, so the electrons' response may be several times too large.", "The remaining notes are on the crystal's structure and ground state.", "r²SCAN+rVV10 puts Cu's and Ag's filled d levels too high, so such a compound's gap is typically 1 to 2 eV too narrow, and can close."], "values": {"powder_d_pm_per_V": 0.18, "largest_d_with_pump_and_harmonic_polarised_alike_pm_per_V": 0.25, "light_polarised_for_that_d": "at θ = 55° from z and φ = 45° from x", "d_pm_per_V": {"d14": -0.21}, "refractive_indices_for_light_polarised": {"across c": 1.859, "along c": 1.905}, "miller_ratio_pm_per_V": 0.011}, "structure": {"cell": {"a": 5.617, "c": 10.573}, "sites": [["Cu", "2e", 0, 0, 0], ["Al", "2b", 0.5, 0, 0.25], ["Br", "8n", 0.2479, 0.265, 0.6267]], "relaxed_in": "r²SCAN+rVV10", "starting_structure": "a measured one from the Crystallography Open Database"}, "ground_state": {"method": "r²SCAN+rVV10", "program": "dft", "energy_above_hull_meV_per_atom": 0, "magnetic_order": "none"}, "notes_on_the_results": {"notes": ["The structure was relaxed with older ones."]}, "run_times": {"this_property": ["r²SCAN DFPT Raman tensors and χ⁽²⁾ with their ground state (12 atoms, 48 k-points, further k-points of its own for the field's response): 56 s on 16 vCPUs (Intel Xeon)."]}}